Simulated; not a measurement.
{"formula": "BaLa3Cr3TiO12", "space_group": "P2/c", "property": "Bader charges", "method": {"name": "r²SCAN+U (U = 1 eV on Cr and 1.4 eV on Ti), with Bader's analysis of the density", "program": "our DFT code", "known_error": "In our tests on over 100 crystals, our DFT code's and VASP's mean charges of an element differed by 0.01 e in the median, and by about 0.3 e at most, in perchlorates, where our DFT code's match a calculation with all the electrons."}, "notes": ["A Bader charge is not an oxidation state: in a salt it's usually smaller, and in an alloy it also counts how the atoms share the space.", "Our own script averages the atoms' charges, and gives any maximum of the density on a bond between two like atoms of a non-metal or metalloid to those atoms.", "The remaining notes are on the crystal's structure and ground state.", "In our tests on oxides, the gap in r²SCAN with a U missed measured ones by 0.5 eV on average, and was about as often too wide as too narrow.", "r²SCAN+U can choose the wrong magnetic order, or give one to a crystal that really has none."], "structure": {"cell": {"a": 5.531, "b": 11.028, "c": 7.863, "beta": 90.38}, "sites": [["Ba", "2e", 0, 0.0007, 0.25], ["La", "2e", 0, 0.4986, 0.25], ["La", "2f", 0.5, 0.2514, 0.25], ["La", "2f", 0.5, 0.7445, 0.25], ["Cr", "2b", 0.5, 0.5, 0], ["Cr", "4g", 0.0045, 0.253, 0.4996], ["Ti", "2d", 0.5, 0, 0], ["O", "2e", 0, 0.2492, 0.25], ["O", "2e", 0, 0.7285, 0.25], ["O", "2f", 0.5, 0.0136, 0.25], ["O", "2f", 0.5, 0.5167, 0.25], ["O", "4g", 0.208, 0.3968, 0.0128], ["O", "4g", 0.2397, 0.116, 0.5108], ["O", "4g", 0.2847, 0.1437, 0.9889], ["O", "4g", 0.2957, 0.3553, 0.4856]], "relaxed_in": "r²SCAN+U (U = 1 eV on Cr and 1.4 eV on Ti)", "starting_structure": "a calculated one from the Materials Project"}, "values": {"mean_charges_e": {"Ba": 1.55, "La": 2.16, "Cr": 1.87, "Ti": 2.35, "O": -1.33}, "mean_basin_volumes_Å3": {"Ba": 19.9, "La": 17.4, "Cr": 7.3, "Ti": 6.7, "O": 11.6}}, "ground_state": {"method": "r²SCAN+U", "program": "our DFT code", "energy_above_hull_meV_per_atom": 14, "magnetic_order": "antiferromagnetic"}, "run_times": {"this_property": ["Our DFT code, r²SCAN+U single point with Bader charges (80 atoms, 40 k-points, spin-polarised): 8.0 min on 16 vCPUs (Intel Xeon)."]}}